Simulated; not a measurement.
{"formula": "CaHfGe2O7", "space_group": "C2", "property": "Pockels effect", "method": {"name": "r²SCAN perturbation theory for χ⁽²⁾, the Raman tensors, the Born charges and the vibrations at Γ, in a clamped cell at 0 K and at low optical frequency", "program": "The DFT code, with our own scripts for combining those by Veithen, Gonze and Ghosez's formula", "known_error": "In our tests on ten bulk crystals with gaps over 1.5 eV in r²SCAN, a main entry was typically 16% from the measured one and 0.6 to 1.3 times it, but three or four times off against films of AlN and GaN, and other entries were rougher."}, "notes": ["r is in Voigt's notation, with x along a, y along b and z normal to both. Symmetry gives the entries that aren't listed, and all change sign in the inverted crystal.", "Each largest value is over all polarisations of the light and directions of the field. The field's sense, which isn't given, is the one that makes r positive, and its parts' signs follow that.", "A field E changes the refractive index n by −n³rE/2.", "The electrons' and the ions' parts are given for the six largest entries only.", "The values leave out spin–orbit coupling.", "The remaining notes are on the crystal's structure and ground state.", "The gap in r²SCAN is typically 20 to 30% too narrow, by our tests."], "values": {"largest_r_pm_per_V": 6.83, "largest_n3r_pm_per_V": 41.8, "largest_n3r_over_the_permittivity_along_the_field_pm_per_V": 1.96, "of_the_largest_r": {"light_polarised": "at θ = 45° from z and φ = 87° from x", "field": "at θ = 39° from z and φ = 166° from x", "electrons_part_pm_per_V": 0.33, "ions_part_pm_per_V": 6.5, "clamped_permittivity_along_the_field": 29.6, "vibrations_that_give_most": [{"frequency_cm-1": 42, "part_pm_per_V": 5.62, "kinetic_energy": "73% on Ca and 19% on O"}]}, "of_the_largest_n3r_over_the_permittivity": {"light_polarised": "at θ = 42° from z and φ = 102° from x", "field": "at θ = 55° from z and φ = 91° from x", "refractive_index": 1.825, "r_pm_per_V": 4.11, "electrons_part_pm_per_V": 0.29, "ions_part_pm_per_V": 3.82, "clamped_permittivity_along_the_field": 12.7, "vibrations_that_give_most": [{"frequency_cm-1": 42, "part_pm_per_V": 2.29, "kinetic_energy": "73% on Ca and 19% on O"}, {"frequency_cm-1": 189, "part_pm_per_V": 0.77, "kinetic_energy": "75% on O and 19% on Hf"}]}, "r_pm_per_V": {"r43": -5.34, "r41": 4.1, "r32": -1.54, "r61": 1.17, "r52": 0.88, "r22": -0.62, "r63": 0.28, "r12": -0.09}, "electrons_parts_pm_per_V": {"r43": -0.25, "r41": 0.2, "r32": -0.26, "r61": 0.25, "r52": 0.2, "r22": 0.06}, "ions_parts_pm_per_V": {"r43": -5.09, "r41": 3.9, "r32": -1.28, "r61": 0.92, "r52": 0.67, "r22": -0.68}, "refractive_indices_for_light_polarised": {"at θ = 30° from z and φ = 180° from x": 1.816, "along b": 1.832, "at θ = 60° from z and φ = 0° from x": 1.85}}, "structure": {"cell": {"a": 6.995, "b": 8.765, "c": 4.871, "beta": 101.55}, "sites": [["Ca", "2a", 0, 0, 0], ["Hf", "2a", 0, 0.6055, 0], ["Ge", "4c", 0.2196, 0.2814, 0.42], ["O", "2b", 0, 0.2098, 0.5], ["O", "4c", 0.1109, 0.7907, 0.2673], ["O", "4c", 0.1874, 0.4514, 0.2303], ["O", "4c", 0.2299, 0.6336, 0.7959]], "relaxed_in": "r²SCAN", "starting_structure": "a calculated one from the Open Quantum Materials Database"}, "ground_state": {"method": "r²SCAN", "program": "dft", "energy_above_hull_meV_per_atom": 0, "magnetic_order": "none"}, "notes_on_the_results": {"notes": ["The electrons' response keeps r²SCAN's own gap, which is about 4.7 eV on its k-mesh, though a mesh can miss the band edges. The cell is clamped, as above its acoustic resonances, so the part that a piezoelectric strain adds is left out.", "An assumed error of 0.06 eV/Å² in the force constants could change the largest r by about 1.61 pm/V.", "The product n³r is largest for about the same light and field as r.", "An assumed error of 0.06 eV/Å² in the force constants could change the r in the largest n³r over the permittivity by about 0.68 pm/V."]}, "run_times": {"this_property": ["r²SCAN DFPT Raman tensors and χ⁽²⁾ with their ground state (11 atoms, 36 k-points, 80-point k-mesh for the density and further k-points of its own for the field's response): 30 s on 16 vCPUs (AMD EPYC).", "r²SCAN DFPT Γ-point phonons, permittivity and Born charges with their ground state (11 atoms, 75 k-points, further k-points of its own for the field's response): 30 s on 16 vCPUs (AMD EPYC).", "Together these used 16 vCPU-minutes."]}}